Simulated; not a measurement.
{"step": "Mo((CH3)3CN)2(N(CH3)2)2* → Mo(CH3C(CH2)(CH3)N)((CH3)3CN)(N(CH3)2)2* + H*", "covered_by": "I*, 6 in the cell, or 3.6 a nm²", "face": "tetragonal MoSi₂(112)", "about": "Part of a network of reactions for the thermal atomic layer deposition of MoSi2 on itself. The slab was cut from the crystal at rev-vdW-DF2's lattice (a = 3.215, c = 7.867 Å), and is 8.3 Å thick, with its lowest 57% of atoms held and Si outermost. In rev-vdW-DF2 it had the lowest surface energy of 19 endings of 9 low-index faces that aren't polar, each in its smallest cell, at chemical potentials midway between those of the film's equilibria with its two neighbouring solids. In rev-vdW-DF2's tests of this slab with Cl, CO and an adatom, a finer k-mesh than the energies' moved an energy of adsorption by up to 0.02 eV (1.8%), a wider cell (where the site was the same) by 0.03 eV (2.3%), and more held layers by 0.09 eV (7.4%), where the percentages are of those energies' mean size. Its outer atoms shift off their symmetric places, in patterns that lie within 0.02 eV a cell of one another. The film is taken to be this form of the crystal, though it may grow in another, or be amorphous.", "method": "Plane-wave PAW DFT in our DFT code. rev-vdW-DF2 made the structures and vibrations, from starts that learned potentials proposed, and r²SCAN+rVV10, optB88-vdW and RPBE are single points on those structures. optB88-vdW is close kin to rev-vdW-DF2, so their agreement shows little. RPBE has no dispersion, so it binds large fragments too weakly, to the slab and to each other. A star marks what is adsorbed. Energies are electronic, with no zero-point energy unless they say so. PET-MAD ran with D3 dispersion. The slab is Mo32Si80, with its lowest 64 atoms held, in a cell of 1.65 nm² by 27.5 Å, with a dipole correction. Its k-mesh is 2×2 shifted for structures and 2×2 shifted for energies, which are extrapolated from a Gaussian smearing of 0.2 eV. Each energy had a search for lower electronic states. rev-vdW-DF2's also tested for a magnet, and the other methods have spin only where it found one. In a bond or a structure the slab's atoms are marked (s) and the layer's (l), and z is from the slab's highest atom under the layer alone. Atoms count as bonded within 1.22 times the sum of their covalent radii plus 0.1 Å, and hollows of different stacking aren't told apart. Wavenumbers are with the slab held still, so by the reduced mass the stretch of a bond to one of its atoms is too low, by up to about half where that atom is much the lighter. The layer is held still too, so the stretch of a heavy atom's bond to one of its light atoms can be several times too low. The layer's copies are spectators, and whatever the equation names is added to them. Every structure has that same count, which stay whole on the slab but are arranged anew, and its energy is taken against the layer alone, as its own search arranged it, which needn't be the lowest way. What is added can squeeze the spectators into the rest of a small cell, which can cost more than on a wide face at this coverage. Only a metal atom that is added, bare or in a complex, may bond to spectators, and not if one of its ligands is their like. Any other bond to one counts as another species, and so as another step. Whether such a layer would form, or last at a process's temperature, isn't tested here. Each reactant and product is at its lowest found, in a cell of its own with the whole layer. But Mo((CH3)3CN)2(N(CH3)2)2* was sought by landing the free molecule, so a lower form may lie behind a barrier. A path may pass through such a form, and the values still count from the given one.", "the_layer_alone_in_rev-vdW-DF2": {"copies_by_their_bonds": {"I to 1 Si": 6}}, "search": "The learned potential PET-MAD began 18 scans and 40 guesses with the bonds half made, tried tops in 112 further arrangements of the spectators, and refined the lowest. A further search put DFT's top on the clean face among the spectators. DFT tried only the lowest few paths, and a lower one may exist. Moves between sites, of the spectators too, are taken to be faster than the step.", "known_errors": ["Against 15 barriers of small molecules on Ru, Rh, Ir and NiAl, derived from measurements (three are those of functionals that match molecular beams, one of them RPBE), the mean absolute error was 0.41 eV (46% of the mean size) in rev-vdW-DF2, 0.50 (55%) in r²SCAN+rVV10, 0.35 (39%) in optB88-vdW and 0.16 (18%) in RPBE. On average rev-vdW-DF2 put the 7 from the gas 0.56 eV (77%) too low, the 5 splittings on the surface 0.29 eV (31%) too low and the 3 recombinations 0.28 eV (22%) too high. In rev-vdW-DF2, 29 differences between them of over 0.2 eV (0.87 on average) were 58% off, and 86% had the right sign. So rev-vdW-DF2 missed our pass mark (0.2 eV and 25%, with differences under 50% off and 85% right in sign). RPBE met it. Trends between faces are barely tested. No measured case had a halogen, a precursor or a large ligand, or was on Mo or a silicide.", "In all 26 whole reactions that were checked against tabulated enthalpies (of metal halides, carbonyls and RuO₄), all four methods put the way from the gaseous precursor to the film too far uphill, by a mean 1.6 to 1.9 eV a molecule (47% to 57% of the mean size). Their spread doesn't show this error, and how it's shared among the steps is unknown.", "That check is of clean faces. Among spectators only two values were checked, water's binding among O on Ru and CO's barrier to burning among O on Rh (with 0.44 of a layer, against the measured 0.5), and the mean absolute error was 0.18 eV (20% of the mean size) in rev-vdW-DF2, 0.33 (37%) in r²SCAN+rVV10, 0.18 (21%) in optB88-vdW and 0.27 (30%) in RPBE. These are too few for a pass.", "A lower arrangement may exist. A fragment that is no step's reactant has seldom had such a start.", "Of 161 random states and tops on covered faces, a search twice as long from another seed found one lower by over 0.1 eV for 29 (18%), by 1.12 eV at most, and only a higher one for 25. It found one for 1 of the 2 that had none.", "In 14 random cases with no spin in the narrower cells, VASP's r²SCAN+rVV10 gave the saddles' heights over their two ends within 0.008 eV of this program's on average (1.0% of their mean size), and 0.04 eV at worst."], "outcome": "The top is a saddle that was converged on DFT's forces, with a negative curvature along its mode. DFT relaxations from its two sides gave the structures before and after it. Those could stop at 0.05 eV/Å, so either may be a shelf and no true minimum.", "top_above_the_reactants_eV": {"covered": {"rev-vdW-DF2": 2.0, "r²SCAN+rVV10": 2.09, "optB88-vdW": 2.13, "RPBE": 2.71, "range": "0.71 eV, 32% of their mean size (0.13 eV without RPBE)"}, "clean": {"rev-vdW-DF2": 1.89, "r²SCAN+rVV10": 1.89, "optB88-vdW": 2.03, "RPBE": 1.78}}, "top_above_the_free_molecule_eV": {"covered": {"rev-vdW-DF2": -0.64, "r²SCAN+rVV10": -1.02, "optB88-vdW": -0.72, "RPBE": 3.98, "range": "5.00 eV, 314% of their mean size (0.38 eV without RPBE)", "signs": "differ, but only by RPBE's"}, "clean": {"rev-vdW-DF2": -1.19, "r²SCAN+rVV10": -1.58, "optB88-vdW": -1.22, "RPBE": 1.72}}, "rise_of_the_top_from_the_clean_face_eV": {"rev-vdW-DF2": 0.55, "r²SCAN+rVV10": 0.56, "optB88-vdW": 0.49, "RPBE": 2.26, "range": "1.77 eV, 183% of their mean size (0.07 eV without RPBE)", "signs": "agree"}, "rates": {"about": "By transition-state theory, at kT/h over the highest in free energy of the top and the two sides, with no tunnelling, diffusion or count of equivalent paths. Where two fragments meet, a constant is per site, and is to be multiplied by both coverages. The adsorbate's atoms vibrate harmonically on a rigid slab, with imaginary modes and those under 50 cm⁻¹ raised to that, which understates the entropy of what is loosely bound. They leave out the layer's own vibrations and the entropy of its arrangements. The products apart have no energy here, so no rise to them is counted.", "°C": [200, 300, 400], "forward": {"rev-vdW-DF2_zero_point_change_to_the_top_eV": -0.22, "rev-vdW-DF2_prefactor_over_the_top_at_300_°C_per_s": "6.7e+12", "log10_rate_constant_per_s": {"rev-vdW-DF2": [-6.2, -2.8, -0.4], "r²SCAN+rVV10": [-7.2, -3.7, -1.1], "optB88-vdW": [-7.6, -4.0, -1.4], "RPBE": [-13.9, -9.1, -5.8], "range": [7.7, 6.3, 5.4], "range_without_RPBE": [1.4, 1.2, 1.0]}}, "from_the_gas": {"about": "Of an ideal gas that is trapped at every collision, and then either leaves or takes this step, on 15 sites a nm². It assumes a free way to where the path begins, which may be a ready hole in the layer, so the real chance may be orders of magnitude lower.", "collisions_per_site_and_s_at_10_Pa": [4500.0, 4100.0, 3700.0], "log10_chance_per_collision_if_the_way_in_is_free": {"rev-vdW-DF2": [-4.2, -5.3, -6.1], "r²SCAN+rVV10": [-0.4, -2.0, -3.2], "optB88-vdW": [-3.2, -4.5, -5.4], "RPBE": [-53.4, -45.9, -40.7], "range": [53.0, 43.9, 37.5], "range_without_RPBE": [3.8, 3.3, 2.9]}}}, "in_rev-vdW-DF2": {"apart": {"Mo((CH3)3CN)2(N(CH3)2)2*": "N to 1 Si (×2)"}, "along_the_path": {"before": {"eV_against_the_top_on_the_structures_mesh": -1.54, "parting_C2–H4_Å": 1.1, "bonded": "Mo to 1 Mo and 1 Si; N to 1 Si (×2)"}, "top": {"eV_against_the_top_on_the_structures_mesh": 0.0, "parting_C2–H4_Å": 1.7, "bonded": "Mo to 1 Mo and 1 Si; C to 1 Mo; H to 1 Mo; N to 1 Si (×2)"}, "after": {"eV_against_the_top_on_the_structures_mesh": -0.67, "parting_C2–H4_Å": 2.93, "bonded": "Mo to 1 Mo and 1 Si; C to 1 Mo and 1 Si; H to 1 Mo; H to 1 Mo and 1 Si; N to 1 Si (×2)"}}, "at_the_top": {"bonds_to_the_slab_Å": {"Mo1–Si(s)": [2.98], "Mo1–Mo(s)": [3.34], "C2–Mo(s)": [2.6], "H4–Mo(s)": [1.75], "N15–Si(s)": [1.74], "N43–Si(s)": [1.86]}, "own_bonds_Å": {"C2–C6": 1.54, "C6–C7": 1.53, "C6–C11": 1.54, "Mo1–N15": 2.0, "C6–N15": 1.48, "C16–C20": 1.53, "C20–C21": 1.54, "C20–C25": 1.54, "Mo1–N29": 1.73, "C20–N29": 1.46, "Mo1–N34": 1.92, "C30–N34": 1.45, "N34–C35": 1.45, "Mo1–N43": 2.32, "C39–N43": 1.49, "N43–C44": 1.49}, "bader_charge_e": -0.86, "bader_charges_e": {"Mo1": 1.93, "C2": -0.2, "C6": 0.35, "C7": 0.02, "C11": 0.01, "N15": -1.52, "C16": 0.01, "C20": 0.35, "C21": 0.03, "C25": 0.03, "N29": -0.94, "C30": 0.35, "N34": -1.02, "C35": 0.29, "C39": 0.28, "N43": -1.36, "C44": 0.27}, "work_function_eV": {"the_layer_alone": 5.31, "with_it": 3.91}, "wavenumbers_cm-1": "887i 57 67 68 78 85 98 102 119 123 124 144 155 165 172 176 198 208 211 226 235 240 247 254 261 270 278 281 295 298 310 322 328 338 349 366 375 381 429 432 454 479 496 520 526 542 563 569 571 700 742 790 814 877 895 898 905 922 930 938 950 984 992 1006 1009 1023 1043 1058 1066 1087 1094 1102 1117 1132 1150 1154 1158 1179 1181 1189 1196 1204 1232 1337 1339 1341 1358 1372 1373 1377 1379 1388 1397 1404 1412 1415 1417 1418 1419 1421 1425 1427 1433 1435 1438 1438 1441 1447 1451 1457 1471 1778 2885 2890 2892 2915 2933 2933 2935 2942 2950 2953 2956 2960 2977 2981 3004 3009 3013 3014 3021 3023 3031 3037 3048 3049 3052 3059 3071 3074 3082", "to_the_nearest_spectators_Å": ["H3–I(l) 2.54", "H18–I(l) 2.66", "H17–I(l) 2.71"], "structure_Å": "Mo1 0.00 0.00 2.07; C2 2.70 3.41 1.43; H3 3.49 4.01 1.89; H4 3.86 2.54 0.54; H5 1.83 4.08 1.37; C6 2.33 2.24 2.36; C7 1.65 2.84 3.58; H8 1.38 2.05 4.30; H9 2.33 3.55 4.08; H10 0.75 3.39 3.28; C11 3.57 1.46 2.85; H12 4.02 0.85 2.05; H13 4.33 2.16 3.22; H14 3.28 0.79 3.67; N15 1.43 1.32 1.62; C16 -3.01 2.26 3.26; H17 -3.55 1.64 2.54; H18 -2.47 3.04 2.72; H19 -3.75 2.74 3.93; C20 -2.05 1.39 4.08; C21 -2.87 0.32 4.84; H22 -2.22 -0.43 5.32; H23 -3.58 -0.19 4.19; H24 -3.44 0.83 5.63; C25 -1.29 2.24 5.11; H26 -0.78 3.08 4.63; H27 -0.57 1.64 5.68; H28 -2.02 2.66 5.82; N29 -1.11 0.75 3.16; C30 0.84 -1.17 4.78; H31 0.85 -2.25 5.03; H32 -0.10 -0.73 5.12; H33 1.68 -0.70 5.34; N34 1.03 -0.98 3.36; C35 2.22 -1.62 2.86; H36 2.41 -1.37 1.80; H37 2.15 -2.72 2.94; H38 3.10 -1.30 3.44; C39 -0.75 -3.16 2.37; H40 -0.80 -3.08 3.46; H41 -1.38 -4.02 2.06; H42 0.28 -3.36 2.06; N43 -1.27 -1.91 1.74; C44 -2.67 -1.75 2.21; H45 -3.08 -0.79 1.86; H46 -3.30 -2.57 1.83; H47 -2.68 -1.78 3.31; Mo(s) 0.12 -0.22 -1.26; Si(s) 1.77 1.10 -0.06; Mo(s) 3.35 3.06 -1.06; Si(s) -1.26 -2.13 -0.10; I(l) 5.89 4.61 2.51; I(l) -1.19 5.36 2.47; I(l) -5.84 0.48 1.69"}}, "notes": ["Mo((CH3)3CN)2(N(CH3)2)2* is bound differently on the clean face (Mo to 1 Mo and 2 Si; N to 1 Si (×2)), so the two faces' values are of unlike states.", "In RPBE the reactant lies above the free molecule at this structure, so barriers and rates from that state mean little there."], "doubts": ["The barrier to getting through the layer from the gas has no estimate here, and may be what limits this step."], "run_times": ["a search for a fragment's layers with the learned potential PET-MAD (132 atoms): 2,333 s on 16 vCPUs (AMD EPYC).", "anneals by molecular dynamics, and relaxations with a learned potential, and not DFT (118 atoms): 35 s on one shared H100.", "relaxations with a learned potential, and not DFT (118 atoms): 1 s on one shared H100.", "rev-vdW-DF2 relaxation of a slab in our DFT code, 5 runs (118 atoms): 95 to 286 s each on 16 vCPUs (AMD EPYC, Intel Xeon).", "rev-vdW-DF2 single point on a slab in our DFT code, with a search for lower electronic states, 4 runs (118 to 165 atoms): 40 to 583 s each on 16 vCPUs (AMD EPYC, Intel Xeon).", "a search for a fragment's poses with the learned potential PET-MAD (159 atoms): 3,012 s on 16 vCPUs (AMD EPYC).", "a search for a step's saddles with the learned potential PET-MAD, 3 runs (159 to 165 atoms): 2,157 to 5,074 s each on 16 vCPUs (AMD EPYC, Intel Xeon).", "a search for a fragment's poses among spectators with the learned potential PET-MAD (165 atoms): 2,380 s on 16 vCPUs (AMD EPYC).", "rev-vdW-DF2 search for a saddle and its ends in our DFT code, with the learned potential PET-MAD choosing the steps, 3 runs (165 atoms): 802 to 6,804 s each on 16 vCPUs (AMD EPYC, Intel Xeon).", "r²SCAN+rVV10 single point on a slab in our DFT code, with a search for lower electronic states, 2 runs (118 to 165 atoms): 170 to 405 s each on 16 vCPUs (AMD EPYC, Intel Xeon).", "optB88-vdW single point on a slab in our DFT code, with a search for lower electronic states, 2 runs (118 to 165 atoms): 84 to 157 s each on 16 vCPUs (Intel Xeon).", "RPBE single point on a slab in our DFT code, with a search for lower electronic states, 2 runs (118 to 165 atoms): 44 to 85 s each on 16 vCPUs (AMD EPYC, Intel Xeon).", "rev-vdW-DF2 force constants of an adsorbate by finite differences in our DFT code, 8 runs (165 atoms): 1,199 to 4,273 s each on 16 vCPUs (AMD EPYC, Intel Xeon)."]}